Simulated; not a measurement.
{"formula": "AgZnAlF6", "space_group": "P-31c", "property": "band gap", "method": {"name": "HSE06, without phonons or spin–orbit coupling, but for the values that name the coupling", "program": "dft", "known_error": "In our tests on ten ionic halides to which it gave 4 to 6 eV, HSE06 was 1.1 to 2.6 eV narrower than the measured band gap."}, "values": {"band_gap_eV": 4.65, "gap_type": "direct", "valence_top_at": "Γ", "conduction_bottom_at": "Γ", "least_direct_gap_eV": 4.65, "band_gap_with_spin_orbit_eV": 4.57}, "structure": {"cell": {"a": 5.159, "c": 10.248}, "sites": [["Ag", "2b", 0, 0, 0], ["Zn", "2c", "1/3", "2/3", 0.25], ["Al", "2d", "2/3", "1/3", 0.25], ["F", "12i", 0.0313, 0.3894, 0.6501]], "relaxed_in": "r²SCAN", "starting_structure": "a calculated one from the Alexandria database"}, "ground_state": {"method": "r²SCAN", "program": "dft", "energy_above_hull_meV_per_atom": 32, "band_gap_eV": 3.03, "magnetic_order": "none"}, "notes_on_the_results": {"notes": ["The gap with spin–orbit coupling is HSE06's, less the 0.08 eV that the coupling takes from the gap in r²SCAN on this structure."]}, "run_times": {"this_property": ["HSE06 single point with band energies (18 atoms, 32 k-points, bands at 2 k-points): 23 s on 16 vCPUs (AMD EPYC).", "r²SCAN+SOC single point with band energies (18 atoms, 48 k-points, with a search for the band edges over many further k-points): 19 s on 16 vCPUs (AMD EPYC).", "Together these used 11 vCPU-minutes.", "Of these, the runs added for a study of the band edges with spin–orbit coupling (methods run: r²SCAN+SOC) used 5.1 vCPU-minutes.", "A calculation may also rest on runs that weren't added for it."]}}